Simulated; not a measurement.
{"formula": "MgS2", "space_group": "Pa-3", "property": "phonon spectrum", "method": {"name": "harmonic phonons by finite displacements in r²SCAN", "program": "The DFT code for the forces and phonopy 4.13 for the interpolation, with our own scripts for the force constants and sums", "known_error": "In our tests of r²SCAN on insulators without moments, the highest optical frequency at Γ, without any longitudinal shift, was typically 1.3% from the measured one (91 crystals) and the entropy at 298 K 1.2% (62), with nine in ten within about 6 and 4%, but one soft polar mode was 30% too low."}, "notes": ["The force constants are from frozen waves at 5 distinct wavevectors, on a superlattice that is at least 17 Å across.", "The LO–TO splitting is from Born charges and ε∞ found by perturbation theory with r²SCAN.", "The sums over the modes are given whether or not the crystal survives to each temperature, and leave out anharmonicity and thermal expansion.", "An instability between the calculated wavevectors could be missed, as could a weak one to a uniform strain.", "The Debye temperature is that of a Debye spectrum with the same mean frequency, and can lie far from the usual one, which rests on the sound waves.", "The dispersion's lines are in the reciprocal axes of the conventional cell, and run from Γ up to the wave that doubles the primitive cell. A point with * is interpolated, which is least sure for the lowest branches, and can make a real mode imaginary. At ζ = 0 the longitudinal modes have their shift for that direction.", "The remaining notes are on the crystal's structure and ground state.", "The gap in r²SCAN is typically 20 to 30% too narrow, by our tests."], "values": {"has_imaginary_modes": false, "highest_frequency_cm-1": 499, "optical_frequencies_at_gamma_cm-1": [126, 126, 130, 130, 130, 144, 178, 178, 178, 232, 232, 232, 257, 262, 262, 264, 264, 264, 265, 265, 265, 275, 275, 275, 283, 283, 291, 291, 291, 496, 496, 496, 499], "frequencies_at_zone_boundary_cm-1": {"X": [94, 94, 95, 95, 158, 158, 161, 161, 172, 172, 176, 176, 193, 193, 203, 203, 250, 250, 257, 257, 264, 264, 275, 275, 286, 286, 289, 289, 307, 307, 318, 318, 496, 496, 497, 497], "M": [130, 130, 130, 130, 146, 146, 146, 146, 167, 167, 167, 167, 208, 208, 208, 208, 224, 224, 224, 224, 276, 276, 276, 276, 309, 309, 309, 309, 315, 315, 315, 315, 496, 496, 496, 496], "R": [135, 135, 135, 135, 152, 152, 152, 152, 155, 155, 155, 155, 178, 178, 178, 178, 235, 235, 235, 235, 299, 299, 299, 299, 309, 309, 309, 309, 324, 324, 324, 324, 497, 497, 497, 497]}, "dispersion_cm-1": {"(ζ, 0, 0)": {"ζ = 0": [0, 0, 0, 126, 126, 130, 130, 130, 144, 178, 178, 179, 232, 232, 232, 257, 262, 262, 264, 264, 264, 265, 265, 269, 275, 275, 280, 283, 283, 291, 291, 360, 496, 496, 496, 499], "ζ = 1/4*": [52, 53, 93, 121, 122, 139, 141, 147, 150, 174, 174, 184, 215, 227, 228, 234, 243, 252, 256, 260, 261, 266, 273, 276, 282, 282, 283, 290, 293, 293, 304, 351, 496, 496, 496, 498], "ζ = 1/2": [94, 94, 95, 95, 158, 158, 161, 161, 172, 172, 176, 176, 193, 193, 203, 203, 250, 250, 257, 257, 264, 264, 275, 275, 286, 286, 289, 289, 307, 307, 318, 318, 496, 496, 497, 497]}, "(ζ, ζ, 0)": {"ζ = 0": [0, 0, 0, 126, 126, 130, 130, 130, 144, 178, 178, 179, 232, 232, 232, 257, 262, 262, 264, 264, 264, 265, 265, 269, 275, 275, 280, 283, 283, 291, 291, 360, 496, 496, 496, 499], "ζ = 1/4*": [74, 76, 123, 129, 132, 133, 141, 141, 170, 171, 180, 180, 204, 208, 221, 227, 234, 238, 247, 248, 265, 275, 275, 276, 286, 288, 291, 296, 304, 305, 306, 348, 496, 496, 496, 498], "ζ = 1/2": [130, 130, 130, 130, 146, 146, 146, 146, 167, 167, 167, 167, 208, 208, 208, 208, 224, 224, 224, 224, 276, 276, 276, 276, 309, 309, 309, 309, 315, 315, 315, 315, 496, 496, 496, 496]}, "(ζ, ζ, ζ)": {"ζ = 0": [0, 0, 0, 126, 126, 130, 130, 130, 144, 178, 178, 179, 232, 232, 232, 257, 262, 262, 264, 264, 264, 265, 265, 269, 275, 275, 280, 283, 283, 291, 291, 360, 496, 496, 496, 499], "ζ = 1/4": [88, 88, 127, 127, 133, 143, 151, 155, 155, 177, 181, 181, 201, 201, 210, 216, 216, 235, 235, 244, 271, 282, 282, 282, 294, 294, 302, 302, 306, 307, 307, 346, 496, 496, 496, 498], "ζ = 1/2": [135, 135, 135, 135, 152, 152, 152, 152, 155, 155, 155, 155, 178, 178, 178, 178, 235, 235, 235, 235, 299, 299, 299, 299, 309, 309, 309, 309, 324, 324, 324, 324, 497, 497, 497, 497]}}, "density_of_states": {"bin_width_cm-1": 25, "percent_of_modes": [0, 0, 1, 2, 5, 11, 9, 10, 8, 9, 5, 15, 12, 2, 0, 0, 0, 0, 0, 11]}, "mean_frequency_cm-1": 251, "mean_frequency_by_element_cm-1": {"Mg": 239, "S": 256}, "debye_temperature_of_the_mean_frequency_K": 481, "widest_gap_cm-1": 135, "branch_groups": [{"branches": 32, "range_cm-1": [0, 360], "kinetic_energy_percent": {"S": 63, "Mg": 37}}, {"branches": 4, "range_cm-1": [495, 499], "kinetic_energy_percent": {"S": 100}}], "zero_point_energy_meV_per_atom": 46.6, "vibrational_free_energy_meV_per_atom": {"50 K": 46, "100 K": 45, "200 K": 33, "298 K": 13, "600 K": -91, "1000 K": -287}, "vibrational_entropy_J_per_K_mol_atoms": {"50 K": 1.1, "100 K": 5.6, "200 K": 16.1, "298 K": 24.3, "600 K": 40.5, "1000 K": 52.9}, "isochoric_heat_capacity_J_per_K_mol_atoms": {"50 K": 3.1, "100 K": 10.8, "200 K": 18.9, "298 K": 21.8, "600 K": 24.1, "1000 K": 24.6}, "isochoric_specific_heat_at_298_K_J_per_g_K": 0.74, "mean_on_site_force_constant_N_per_m": {"Mg": 90, "S": 153}, "rms_displacement_along_one_axis_at_298_K_Å": {"Mg": 0.096, "S": 0.086}, "rms_displacement_along_one_axis_at_0_K_Å": {"Mg": 0.058, "S": 0.051}}, "structure": {"cell": {"a": 6.108}, "sites": [["Mg", "4a", 0, 0, 0], ["S", "8c", 0.4011, 0.4011, 0.4011]], "relaxed_in": "r²SCAN", "starting_structure": "a calculated one from the Alexandria database"}, "ground_state": {"method": "r²SCAN", "program": "dft", "energy_above_hull_meV_per_atom": 5, "magnetic_order": "none"}, "notes_on_the_results": {"notes": ["The optical frequencies at Γ are without the shift of the longitudinal modes, which takes none above the highest.", "The zone's boundary is listed only where a wave doubles the cell. The softest mode there has 70% of its kinetic energy on S and 30% on Mg, and moves the atoms mostly across the wavevector."]}, "run_times": {"this_property": ["r²SCAN single point (12 atoms, 128 k-points): 11 s on 4 vCPUs (AMD EPYC).", "r²SCAN single point, 22 runs: from 10 s (12 atoms, 128 k-points) to 43 s (48 atoms, 32 k-points) on 16 vCPUs (AMD EPYC), summing to 7.1 min.", "r²SCAN DFPT permittivity and Born charges with their ground state (12 atoms, 5×5×5 k-mesh, further k-points of its own for the field's response): 11 s on 16 vCPUs (AMD EPYC).", "phonopy, phonon spectrum and thermal properties from given force constants (12 atoms): 2 s on 4 vCPUs (AMD EPYC).", "phonopy, phonon density of states from given force constants (12 atoms): 1 s on 4 vCPUs (AMD EPYC).", "phonopy, phonon dispersion from given force constants (12 atoms): 2 s on 4 vCPUs (AMD EPYC).", "Together these used 2.0 vCPU-hours."]}}